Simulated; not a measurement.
{"formula": "CaMg2AsP", "space_group": "P3m1", "property": "second-order optical susceptibility", "method": {"name": "r²SCAN perturbation theory to third order, for the electrons at low frequency with the ions held", "program": "The DFT code, with our own scripts for the figures over directions", "known_error": "In our tests on 17 crystals with gaps over 1.5 eV in r²SCAN, a main entry was typically 15% from the one measured with infrared light and at worst 3 times it, in NaNO₂, and small entries were far rougher."}, "notes": ["The response has local fields but no excitons, and keeps r²SCAN's own gap, which is about 1.7 eV on its k-mesh, though a mesh can miss the band edges.", "d is half of χ⁽²⁾, in Voigt's notation with x along a and z along c. Symmetry, and Kleinman's at low frequency, gives the entries that aren't listed, and all change sign in the inverted crystal.", "A powder's d is Kurtz and Perry's root mean square over orientations, which ignores phase matching. The largest d is a size, without its sign.", "Miller's ratio is the powder's d over the cube of the mean linear susceptibility.", "The remaining notes are on the crystal's structure and ground state.", "The gap in r²SCAN is typically 20 to 30% too narrow, by our tests."], "structure": {"cell": {"a": 4.288, "c": 7.034}, "sites": [["Ca", "1a", 0, 0, 0], ["Mg", "1b", "1/3", "2/3", 0.3573], ["Mg", "1c", "2/3", "1/3", 0.626], ["As", "1b", "1/3", "2/3", 0.7464], ["P", "1c", "2/3", "1/3", 0.2509]], "relaxed_in": "r²SCAN", "starting_structure": "a calculated one from the Open Quantum Materials Database"}, "values": {"powder_d_pm_per_V": 4.1, "largest_d_with_pump_and_harmonic_polarised_alike_pm_per_V": 7.3, "light_polarised_for_that_d": "along c", "d_pm_per_V": {"d33": -7.3, "d31": -1.77, "d22": 1.43}, "refractive_indices_for_light_polarised": {"across c": 2.694, "along c": 2.745}, "miller_ratio_pm_per_V": 0.016}, "ground_state": {"method": "r²SCAN", "program": "dft", "energy_above_hull_meV_per_atom": 4, "magnetic_order": "none"}, "run_times": {"this_property": ["r²SCAN DFPT Raman tensors and χ⁽²⁾ with their ground state (5 atoms, 144 k-points, 486-point k-mesh for the density and further k-points of its own for the field's response): 2.4 min on 16 vCPUs (Intel Xeon)."]}}